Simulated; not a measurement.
{"formula": "CuGaS2", "space_group": "I-42d", "property": "point defect", "of": {"defect": "Cu vacancy"}, "method": {"name": "HSE06 supercell at one k-point, with the atoms held where r²SCAN left them after a search in PBEsol, and corrected for its size", "program": "VASP 6.6.1, with our DFT code for the band gap and the permittivities, and pydefect 0.10.1 for the correction", "known_error": "This sort of defect wasn't checked systematically, but donors' levels deeper than 0.1 eV were 0.3 eV from measured ones on average, and anion vacancies' 0.5 eV."}, "notes": ["Charges from +1 to −1 were calculated, in a supercell of 48 atoms whose images lie 9.9 Å apart. There, at one mean-value k-point, away from Γ, VASP relaxed six defect structures with PBEsol, and then, with r²SCAN, the best at each charge that the defect held. A relaxation stops, often at its first step in the second functional, once it is predicted to gain under 4 meV more in the first or 8 meV in the second, and that gain is counted. One that runs out of steps may have up to 50 meV left. The size correction (after Kumagai and Oba) uses a static permittivity of 9.5 to 10.2 by axis.", "A shallow level's depth isn't the hybrid's own, since the model takes its mass and permittivity from the study in r²SCAN.", "The remaining notes are on the crystal's structure and ground state.", "r²SCAN puts Cu's and Ag's filled d levels too high, so such a compound's gap is typically 0.6 to 1.1 eV too narrow, and can close."], "caution": "Some of these results are doubtful; see the notes after them.", "values": {"host_band_gap_eV": 2.15, "stable_charges": [0, -1], "transition_levels": [{"charges": "0/-1", "above_valence_band_eV": 0.09, "below_conduction_band_eV": 2.05, "kind": "shallow acceptor"}]}, "structure": {"cell": {"a": 5.319, "c": 10.511}, "sites": [["Cu", "4a", 0, 0, 0], ["Ga", "4b", 0, 0, 0.5], ["S", "8d", 0.25, 0.25, 0.125]], "relaxed_in": "r²SCAN", "starting_structure": "a measured one from the Crystallography Open Database"}, "ground_state": {"method": "r²SCAN", "program": "our DFT code", "energy_above_hull_meV_per_atom": 0, "magnetic_order": "none"}, "notes_on_the_results": {"notes": ["VASP then ran HSE06 on two of the defect's structures and on the perfect cell, with the atoms held. Those are the states that were stable in r²SCAN or might become so, and the hybrid hasn't tested any other charge. The valence-band top is the perfect cell's highest level, moved by r²SCAN's step from its k-point to the true top, and the gap of 2.1 eV is HSE06's by our DFT code.", "As the Fermi level rises through the gap, the defect's charge goes from 0 to −1. (0/−1) is shallow: no deeper state of its hole was found, and a hydrogen-like model with a calculated band mass of 0.64 free-electron masses binds it by roughly 0.092 eV. No positive state was found to be stable in the gap.", "Counting from the valence-band top, the study from r²SCAN's energies, in the same gap, has (0/−1) shallow, about 0.092 eV from the valence-band top by a hydrogen-like model.", "At a charge of −1, its 4 nearest S (at first 2.29 Å away) move about 0.05 Å inwards.", "In HSE06 some of the charge is in a band at a charge of 0, so that state is left out.", "These further numbers aren't settled. A state at a charge of 0 isn't counted, since some of the charge is in a band. If it is counted, then by HSE06's own states, at 0 and −1, (0/−1) lies 0.08 eV above the valence-band top. The energy of so spread a hole depends on the cell. At its one k-point, the perfect crystal's highest filled level lies 0.22 eV below the valence-band top, and the hole gains up to 0.15 eV by exchange with itself."]}, "run_times": {"this_property": ["Our DFT code, r²SCAN single point (8 atoms, 75 k-points): 6 s on 4 vCPUs (AMD EPYC).", "Our DFT code, HSE06 single point (8 atoms, 5×5×5 k-mesh): 29 s on 16 vCPUs (AMD EPYC).", "Our DFT code, r²SCAN single point with band energies (8 atoms, 147 k-points, bands at 4 k-points): 5 s on 4 vCPUs (AMD EPYC).", "Our DFT code, r²SCAN DFPT Γ-point phonons, permittivity and Born charges with their ground state (8 atoms, 147 k-points, 147-point k-mesh for the density and further k-points of its own for the field's response): 31 s on 16 vCPUs (AMD EPYC).", "pydefect, finite-size charge corrections, 6 runs: 2 to 3 s each on 4 vCPUs, summing to 13 s.", "Its runs, timed or not, include those on the perfect crystal, and the semilocal search for the defect's structures."]}}